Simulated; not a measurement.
{"property": "binding energies and charge levels of a defect pair", "host": "4H-SiC", "formula": "SiC", "space_group": "P6_3mc", "defect": "Cl on a site of C next to Mg on a site of Si", "symbol": "Cl_C–Mg_Si", "method": "The defects' values and the gaps are calculated by DFT, and not measured. The main ones are the hybrid HSE06's, with r²SCAN's beside them where those were obtained. The program is the DFT code, a plane-wave PAW code, at 420 eV, with one mean-value k-point in each supercell. In every functional the cell is held at r²SCAN's lattice, and the host's sites and the distances between them are r²SCAN's. At each charge r²SCAN relaxed many starts in the small cell (sites, bonds made or broken, spins and random moves), and the best of those in the main cell. HSE06 then relaxed the best few at the charges that might be stable, with further starts where a carrier might settle on one atom. In the main cell the lowest states' energies add r²SCAN's change from that k-point to a 2×2×2 mesh. Charged cells have Kumagai and Oba's correction (Phys. Rev. B 89, 195205), by our own code, with the static permittivity. Band edges are the perfect crystal's in the same functional, a hybrid's from a coarse mesh plus r²SCAN's change to a fine one, and they aren't shifted to the measured gap. As a check of the size, r²SCAN's lowest structures were relaxed again in the large cell. There is no spin–orbit coupling, dispersion term or vibrational energy. Each run's spin is collinear and fixed. Open shells with no net spin were tried only on dangling bonds in a covalent crystal, or where some moments had turned over by themselves. Holes on separate anions were mostly tried only with parallel spins, so their net spin is undecided.", "known_error": "Against 60 measured levels of pairs, most of them in Si and none a deep one in an oxide, this method's HSE06 missed by 0.09 eV on average and by at most 0.42, so close levels or spins may be in the wrong order, and 14 of the 60 came out metastable or at or beyond a band's edge. Against 18 measured binding energies HSE06 missed by 0.21 eV on average and by at most 0.74, nearly always binding too strongly. Other functionals' values weren't checked against measurements. Levels in wide-gap oxides and nitrides are probably less sure, since they move with the share of exact exchange. The large cell moved about 95% of r²SCAN's levels and bindings by 0.09 eV or less, though it tends to move a layered host's further. Searching 61 defects again, with three times the random moves, found a lower state in HSE06 for 5 of them, by 0.2 to 0.5 eV, and at 7 of 183 stable charges.", "definitions": "The two parts are nearest neighbours of their kinds of site, and an interstitial lies beside its partner or on an atom beside it. A binding energy is the separate parts' energy less the pair's, so it's positive where they attract. At a fixed charge the parts share it in the cheapest way that their counted states allow, which may leave a hole (h⁺) or an electron (e⁻) to the crystal. At a given Fermi level each has its own stable charge, and electrons come and go at that level. A neutral defect is the lowest of its neutral state and its charged ones with their carriers given to the crystal, at the band's edge or self-trapped. Each charge has the lowest sites, shape and spin that were found for it, so a level may join states on unlike sites. Levels are thermodynamic. Stable charges, structures and unlabelled values are HSE06's. A level at or just beyond an edge is of a localised state, and may lie inside the real gap, above all where HSE06's is too narrow. Another functional's values are for the same charges, from its own valence band, and may lie outside its own gap. They're left out where no such state was obtained in it, or its lowest isn't counted. A state isn't counted if a carrier has over 30% of its weight spread on the far half of the atoms, so shallow, hydrogen-like levels are missing, and such a donor or acceptor shows as charged across the gap. Nor is one in which the host breaks down at an extreme charge, by joining its anions with more holes than the parts bring or by further atoms leaving their sites, though most that have a milder charge's shape do count, as do most pairs with v_O at +2. Such states weren't searched in full. A state's energy is its cell's less the perfect cell's, with its electrons exchanged at the valence band's top and no reservoir for its atoms. Its nearest atoms are in Å from its middle. An atom's moment is the spin in its share of the cell, which can be a neighbour's dangling bond's. A small v is a vacancy.", "notes_with_values_in_HSE06_unless_they_name_another_method": ["Some of these results are doubtful; see the notes after them."], "band_gap_eV": {"HSE06": 3.14, "r2SCAN": 2.6}, "binding_energies": {"at_fixed_charge": [{"reaction": "Cl_C(+3) + Mg_Si(-2) → Cl_C–Mg_Si(+1)", "binding_eV": {"HSE06": 3.81, "r2SCAN": 3.77, "r2SCAN_in_the_large_cell": 3.73}}, {"reaction": "Cl_C(+2) + Mg_Si(-2) → Cl_C–Mg_Si(0)", "binding_eV": {"HSE06": 3.16, "r2SCAN": 3.11, "r2SCAN_in_the_large_cell": 3.1}}, {"reaction": "Cl_C(+1) + Mg_Si(-2) → Cl_C–Mg_Si(-1)", "binding_eV": {"HSE06": 2.55, "r2SCAN": 2.48, "r2SCAN_in_the_large_cell": 2.48}}], "by_fermi_level_in_HSE06": [{"fermi_level": "the valence band's top", "reaction": "Cl_C(+3) + Mg_Si(+1) + 3 e⁻ → Cl_C–Mg_Si(+1)", "binding_eV": {"HSE06": 1.65}}, {"fermi_level": "mid-gap", "reaction": "Cl_C(+3) + Mg_Si(-2) → Cl_C–Mg_Si(+1)", "binding_eV": {"HSE06": 3.81}}, {"fermi_level": "the conduction band's bottom", "reaction": "Cl_C(-1) + Mg_Si(-2) → Cl_C–Mg_Si(-1) + 2 e⁻", "binding_eV": {"HSE06": 1.59}}], "between_neutral_defects_in_HSE06": {"binding_eV": {"HSE06": 6.02}, "with_their_carriers_in_the_crystal": []}, "further_apart_in_r2SCAN": {"charge": 1, "about": "Some pairings beyond nearest neighbours, on the nearest pair's kinds of site, each relaxed once at its spin, with no search. A negative energy means that it's bound more strongly.", "pairings": [{"sites_apart_Å": 3.61, "energy_above_the_nearest_pair_eV": {"r2SCAN": 1.42}}]}}, "stable_charges_in_HSE06": [1, 0, -1], "charge_transition_levels": [{"transition": "(+1/0)", "above_valence_band_eV": {"HSE06": 2.48, "r2SCAN": 1.98, "r2SCAN_in_the_large_cell": 1.96}, "below_conduction_band_in_HSE06_eV": 0.66}, {"transition": "(0/-1)", "above_valence_band_eV": {"HSE06": 2.8, "r2SCAN": 2.39, "r2SCAN_in_the_large_cell": 2.39}, "below_conduction_band_in_HSE06_eV": 0.34}], "levels_at_or_just_beyond_an_edge_in_HSE06": [{"transition": "(+2/+1)", "above_valence_band_eV": {"HSE06": 0.0, "r2SCAN": -0.19, "r2SCAN_in_the_large_cell": -0.15}, "below_conduction_band_in_HSE06_eV": 3.14}], "parts_alone": {"Cl_C": {"stable_charges_in_HSE06": [3, 2, 1, 0, -1], "charge_transition_levels": [{"transition": "(+3/+2)", "above_valence_band_eV": {"HSE06": 1.83, "r2SCAN": 1.32, "r2SCAN_in_the_large_cell": 1.33}, "below_conduction_band_in_HSE06_eV": 1.31}, {"transition": "(+2/+1)", "above_valence_band_eV": {"HSE06": 2.19, "r2SCAN": 1.77, "r2SCAN_in_the_large_cell": 1.77}, "below_conduction_band_in_HSE06_eV": 0.95}, {"transition": "(+1/0)", "above_valence_band_eV": {"HSE06": 2.52, "r2SCAN": 2.04, "r2SCAN_in_the_large_cell": 2.02}, "below_conduction_band_in_HSE06_eV": 0.62}, {"transition": "(0/-1)", "above_valence_band_eV": {"HSE06": 2.81, "r2SCAN": 2.4, "r2SCAN_in_the_large_cell": 2.4}, "below_conduction_band_in_HSE06_eV": 0.33}]}, "Mg_Si": {"stable_charges_in_HSE06": [1, 0, -1, -2], "charge_transition_levels": [{"transition": "(+1/0)", "above_valence_band_eV": {"HSE06": 0.32, "r2SCAN": 0.02, "r2SCAN_in_the_large_cell": 0.07}, "below_conduction_band_in_HSE06_eV": 2.82}, {"transition": "(0/-1)", "above_valence_band_eV": {"HSE06": 0.69, "r2SCAN": 0.43, "r2SCAN_in_the_large_cell": 0.44}, "below_conduction_band_in_HSE06_eV": 2.45}, {"transition": "(-1/-2)", "above_valence_band_eV": {"HSE06": 1.15, "r2SCAN": 0.88, "r2SCAN_in_the_large_cell": 0.84}, "below_conduction_band_in_HSE06_eV": 1.99}]}}, "states": [{"method": "HSE06, with r²SCAN's change to the finer mesh in its energy", "charge": 3, "stable_for_fermi_levels_eV": null, "net_spin_μB": 2, "structure": "One Cl lies on a 4-fold site of C, with 3 Si at 2.27 to 2.28 Å and 1 Mg at 2.43 Å. One Mg lies 0.61 Å from a 4-fold site of Si, with 4 C at 2.05 to 2.46 Å and 1 Cl at 2.43 Å. Those two atoms are 2.43 Å apart. Its largest moments, in μB, are 0.42 on C, 0.40 on C, 0.35 on C and 0.11 on Mg.", "energy_eV": {"HSE06": -2113.143}, "of_which_Kumagai_Oba_correction_eV": 1.626}, {"method": "HSE06, with r²SCAN's change to the finer mesh in its energy", "charge": 2, "stable_for_fermi_levels_eV": null, "net_spin_μB": 1, "structure": "One Cl lies on a 4-fold site of C, with 3 Si at 2.26 to 2.28 Å and 1 Mg at 2.40 Å. One Mg lies 0.57 Å from a 4-fold site of Si, with 4 C at 2.01 to 2.52 Å and 1 Cl at 2.40 Å. Those two atoms are 2.40 Å apart. Its largest moments, in μB, are 0.46 on C and 0.10 on C.", "energy_eV": {"HSE06": -2113.512}, "of_which_Kumagai_Oba_correction_eV": 0.776}, {"method": "HSE06, with r²SCAN's change to the finer mesh in its energy", "charge": 1, "stable_for_fermi_levels_eV": [0.0, 2.48], "net_spin_μB": 0, "structure": "One Cl lies on a 4-fold site of C, with 3 Si at 2.24 to 2.31 Å and 1 Mg at 2.34 Å. One Mg lies 0.39 Å from a 4-fold site of Si, with 3 C at 2.01 to 2.02 Å and 1 Cl at 2.34 Å. Those two atoms are 2.34 Å apart.", "energy_eV": {"HSE06": -2113.511}, "of_which_Kumagai_Oba_correction_eV": 0.219, "nearest_atoms": ["Cl 0.00 -1.09 -0.42", "Mg 0.00 1.09 0.42", "C -1.72 1.70 -0.43", "C 1.73 1.70 -0.43", "C 0.00 0.71 2.39", "Si 1.83 -2.09 0.40", "Si -1.83 -2.10 0.40", "Si 0.00 -1.04 -2.72"], "next_state_found": {"method": "HSE06, with r²SCAN's change to the finer mesh in its energy", "higher_by_eV": {"HSE06": 0.02}, "net_spin_μB": 0, "structure": "One Cl lies on a 4-fold site of C, with 3 Si at 2.26 Å and 1 Mg at 2.38 Å. One Mg lies 0.53 Å from a 4-fold site of Si, with 4 C at 2.02 to 2.56 Å and 1 Cl at 2.38 Å. Those two atoms are 2.38 Å apart."}}, {"method": "HSE06, with r²SCAN's change to the finer mesh in its energy", "charge": 0, "stable_for_fermi_levels_eV": [2.48, 2.8], "net_spin_μB": 1, "structure": "One Cl lies on a 4-fold site of C, with 3 Si at 2.21 to 2.48 Å and 1 Mg at 2.32 Å. One Mg lies 0.35 Å from a 4-fold site of Si, with 3 C at 2.02 to 2.03 Å and 1 Cl at 2.32 Å. Those two atoms are 2.32 Å apart. Its largest moments, in μB, are 0.33 on Si.", "energy_eV": {"HSE06": -2111.03}, "of_which_Kumagai_Oba_correction_eV": 0, "nearest_atoms": ["Cl 0.95 0.55 -0.38", "Mg -0.95 -0.55 0.38", "C -0.66 -2.37 -0.44", "C -2.39 0.62 -0.44", "C -0.65 -0.37 2.38", "Si 0.87 2.61 0.39", "Si 0.87 0.51 -2.59", "Si 2.92 -0.68 0.50"], "next_state_found": {"method": "HSE06, with r²SCAN's change to the finer mesh in its energy", "higher_by_eV": {"HSE06": 0.06}, "net_spin_μB": 1, "structure": "One Cl lies on a 4-fold site of C, with 3 Si at 2.21 to 2.50 Å and 1 Mg at 2.36 Å. One Mg lies 0.47 Å from a 4-fold site of Si, with 3 C at 2.02 Å and 1 Cl at 2.36 Å. Those two atoms are 2.36 Å apart. Its largest moments, in μB, are 0.35 on Si."}}, {"method": "HSE06, with r²SCAN's change to the finer mesh in its energy", "charge": -1, "stable_for_fermi_levels_eV": [2.8, 3.14], "net_spin_μB": 0, "structure": "One Cl lies on a 4-fold site of C, with 3 Si at 2.20 to 2.60 Å and 1 Mg at 2.31 Å. One Mg lies 0.33 Å from a 4-fold site of Si, with 3 C at 2.02 to 2.03 Å and 1 Cl at 2.31 Å. Those two atoms are 2.31 Å apart. Of the host's other atoms, these have drawn together: Si–Si from 3.08 to 2.46 Å, Si–Si from 3.08 to 2.48 Å and Si–Si from 3.08 to 2.46 Å.", "energy_eV": {"HSE06": -2108.232}, "of_which_Kumagai_Oba_correction_eV": 0.047, "nearest_atoms": ["Cl 0.95 0.55 -0.38", "Mg -0.95 -0.55 0.38", "C -0.68 -2.38 -0.43", "C -2.40 0.61 -0.43", "C -0.68 -0.38 2.38", "Si 0.85 0.50 -2.57", "Si 0.85 2.60 0.40", "Si 3.00 -0.74 0.55"], "next_state_found": {"method": "HSE06, with r²SCAN's change to the finer mesh in its energy", "higher_by_eV": {"HSE06": 0.07}, "net_spin_μB": 0, "structure": "One Cl lies on a 4-fold site of C, with 3 Si at 2.15 to 2.45 Å and 1 Mg at 2.30 Å. One Mg lies 0.30 Å from a 4-fold site of Si, with 3 C at 2.03 to 2.04 Å and 1 Cl at 2.30 Å. Those two atoms are 2.30 Å apart. Its largest moments, in μB, are -0.32 on Si and 0.32 on Si. With opposed moments it may be a broken-symmetry stand-in, in which case the true spin state and the gaps to other spins may differ."}}, {"method": "HSE06, with r²SCAN's change to the finer mesh in its energy", "charge": -2, "stable_for_fermi_levels_eV": null, "net_spin_μB": 1, "structure": "One Cl lies on a 4-fold site of C, with 3 Si at 2.13 to 2.59 Å and 1 Mg at 2.29 Å. One Mg lies on a 4-fold site of Si, with 3 C at 2.03 to 2.04 Å and 1 Cl at 2.29 Å. Those two atoms are 2.29 Å apart. Of the host's other atoms, these have drawn together: Si–Si from 3.08 to 2.48 Å, Si–Si from 3.08 to 2.46 Å and Si–Si from 3.08 to 2.49 Å. Its largest moments, in μB, are 0.31 on Si.", "energy_eV": {"HSE06": -2105.027}, "of_which_Kumagai_Oba_correction_eV": 0.384}, {"method": "HSE06, with r²SCAN's change to the finer mesh in its energy", "charge": -3, "stable_for_fermi_levels_eV": null, "net_spin_μB": 0, "structure": "One Cl lies on a 4-fold site of C, with 3 Si at 2.11 to 2.58 Å and 1 Mg at 2.28 Å. One Mg lies on a 4-fold site of Si, with 3 C at 2.03 to 2.05 Å and 1 Cl at 2.28 Å. Those two atoms are 2.28 Å apart. Of the host's other atoms, these have drawn together: Si–Si from 3.08 to 2.49 Å, Si–Si from 3.08 to 2.49 Å, Si–Si from 3.08 to 2.49 Å, Si–Si from 3.08 to 2.48 Å and Si–Si from 3.08 to 2.46 Å, and 1 more pairs.", "energy_eV": {"HSE06": -2101.597}, "of_which_Kumagai_Oba_correction_eV": 1.003}], "search": {"charges_tried": [-3, -2, -1, 0, 1, 2, 3, 4, 5], "r2SCAN_relaxations_in_the_small_cell": 498, "r2SCAN_relaxations_in_the_main_cell": 50, "HSE06_relaxations": 25}, "host_crystal": {"lattice": "relaxed in r²SCAN", "primitive_cell_Å": ["3.0775 0.0000 0.0000", "-1.5388 2.6652 0.0000", "0.0000 0.0000 10.0765"], "atoms_Å": ["Si 0.0000 0.0000 10.0762", "Si 0.0000 0.0000 5.0380", "Si 0.0000 1.7768 2.5194", "Si 1.5388 0.8884 7.5577", "C 0.0000 0.0000 1.8885", "C 0.0000 0.0000 6.9268", "C 0.0000 1.7768 4.4143", "C 1.5388 0.8884 9.4526"], "static_permittivity_in_r2SCAN_xx_yy_zz": [9.7, 9.7, 10.4], "supercells": {"small": {"atoms": 96, "nearest_image_Å": 10.7}, "main": {"atoms": 160, "nearest_image_Å": 12.3, "matrix": [[0, 4, 0], [2, -1, -1], [-5, -2, 0]], "k_point": [0.188, 0.145, 0.25]}, "large": {"atoms": 320, "nearest_image_Å": 15.9}}}, "notes_on_the_results": {"notes_with_values_in_HSE06_unless_they_name_another_method": ["Cl_C(+1) has another spin within 0.1 eV, so its spin is undecided."]}, "run_times": ["search of many r²SCAN relaxations, four at a time, in the small cell, 14 runs (96 atoms): 521 to 1,579 s each on 16 vCPUs (AMD EPYC).", "r²SCAN relaxation, in the main cell, 52 runs: 26 to 125 s each on 8 vCPUs (AMD EPYC, Intel Xeon).", "HSE06 band edges, in the primitive cell (8 atoms): 8 s on 32 vCPUs (AMD EPYC).", "r²SCAN band edges, in the primitive cell, 2 runs (8 atoms): 6 to 10 s each on 32 vCPUs (AMD EPYC).", "HSE06 relaxation, in the main cell, 26 runs: 5 to 17 s each on one H100.", "r²SCAN single point, in the main cell on 2×2×2 k-points, 43 runs: 25 to 185 s each on 16 vCPUs (AMD EPYC, Intel Xeon).", "r²SCAN single point, in the main cell, 18 runs: 20 to 59 s each on 8 vCPUs (AMD EPYC).", "r²SCAN relaxation, in the large cell: 31 s on 32 vCPUs (AMD EPYC).", "r²SCAN relaxation, in the large cell, 5 runs: 5 to 16 s each on one H100."]}